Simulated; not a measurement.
{"formula": "Sr3Ga3SbSi2O14", "space_group": "P321", "property": "effective masses", "method": {"name": "r²SCAN without spin–orbit coupling or phonons, as the bare bands' conductivity masses, averaged over each edge's carriers at 300 K", "program": "The DFT code and BoltzTraP2 26.3.1"}, "notes": ["A carrier's mass is the harmonic mean over directions.", "The distance to the next band is the least at one k-point, among the states within 0.1 eV of the edge.", "Coordinates of k are in the reciprocal axes of the conventional cell.", "The remaining notes are on the crystal's structure and ground state.", "The gap in r²SCAN is typically 20 to 30% too narrow, by our tests."], "caution": "Some of these results are doubtful; see the notes after them.", "structure": {"cell": {"a": 8.285, "c": 5.09}, "sites": [["Sr", "3e", 0.4324, 0, 0], ["Ga", "3f", 0.7493, 0, 0.5], ["Sb", "1a", 0, 0, 0], ["Si", "2d", "1/3", "2/3", 0.4674], ["O", "2d", "1/3", "2/3", 0.7812], ["O", "6g", 0.0939, 0.2223, 0.771], ["O", "6g", 0.1681, 0.6953, 0.3347]], "relaxed_in": "r²SCAN", "starting_structure": "a calculated one from the Materials Cloud three-dimensional crystals database, as copied in the data set Massive Atomic Diversity"}, "values": {"electron_mass_mₑ": 0.45, "electron_masses_by_direction_mₑ": {"in the ab plane": 0.46, "along c": 0.45}, "electron_density_of_states_mass_mₑ": 0.44, "effective_density_of_conduction_states_at_300_K_per_cm3": 7.4e+18, "conduction_bottom_at": "Γ", "distance_to_the_next_conduction_band_eV": 2.48, "hole_mass_mₑ": 8.0, "hole_masses_by_direction_mₑ": {"in the ab plane": 7.8, "along c": 8.3}, "hole_density_of_states_mass_mₑ": 13, "effective_density_of_valence_states_at_300_K_per_cm3": 1.2e+21, "valence_top_at": "near k = (0, 0, 0.33)", "distance_to_the_next_valence_band_eV": 0.0}, "ground_state": {"method": "r²SCAN", "program": "dft", "energy_above_hull_meV_per_atom": 0, "magnetic_order": "none"}, "notes_on_the_results": {"on_the_method": {"known_error": "We have no test on bands as narrow as its holes', whose masses depend strongly on the functional, and whose real carriers often hop as small polarons, while in our tests the electrons' masses of 12 semiconductors were 8% off HSE06's."}}, "run_times": {"this_property": ["r²SCAN single point with band energies, 5 runs (23 atoms, 36 k-points): from 13 s (bands at 31 k-points) to 97 s (bands at 320 k-points) on 16 vCPUs, summing to 4.1 min.", "r²SCAN single point with band energies (23 atoms, 36 k-points, bands at 1 k-point): 12 s on 4 vCPUs (AMD EPYC).", "BoltzTraP2, band interpolation and Boltzmann transport (23 atoms, 10 bands, 234 irreducible k-points): 7 s on 4 vCPUs (Intel Xeon).", "Together these used 67 vCPU-minutes."]}}